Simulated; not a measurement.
{"formula": "MgZrN2", "space_group": "I4_1/amd", "property": "point defect", "of": {"defect": "interstitial Zr"}, "method": {"name": "HSE06 supercell at one k-point, with the atoms held where r²SCAN left them after a search in PBEsol, and corrected for its size", "program": "VASP 6.6.1, with our DFT code for the band gap and the permittivities, and pydefect 0.10.1 for the correction", "known_error": "This sort of defect wasn't checked systematically, but donors' levels deeper than 0.1 eV were 0.3 eV from measured ones on average, and anion vacancies' 0.5 eV."}, "notes": ["Charges from +4 to +2 were calculated, in a supercell of 80 atoms whose images lie 10.0 Å apart. There, at one mean-value k-point, away from Γ, VASP relaxed four defect structures with PBEsol, and then, with r²SCAN, the best at each charge that the defect held. A relaxation stops, often at its first step in the second functional, once it is predicted to gain under 4 meV more in the first or 8 meV in the second, and that gain is counted. One that runs out of steps may have up to 50 meV left. The size correction (after Kumagai and Oba) uses a static permittivity of 42 to 56 by axis.", "Only its likeliest places were calculated, so a lower one may have been missed. Only the nearest neighbours are listed, so longer bonds may be left out.", "A shallow level's depth isn't the hybrid's own, since the model takes its mass and permittivity from the study in r²SCAN."], "caution": "Some of these results are doubtful; see the notes after them.", "values": {"host_band_gap_eV": 1.6, "stable_charges": [4, 3, 2, 1, 0], "further_charges_may_be_stable": true, "transition_levels": [{"charges": "+4/+3", "above_valence_band_eV": 1.57, "below_conduction_band_eV": 0.03, "kind": "shallow donor"}, {"charges": "+3/+2", "above_valence_band_eV": 1.58, "below_conduction_band_eV": 0.01, "kind": "shallow donor"}, {"charges": "+2/+1", "above_valence_band_eV": 1.6, "below_conduction_band_eV": 0.0, "kind": "shallow donor"}, {"charges": "+1/0", "above_valence_band_eV": 1.6, "below_conduction_band_eV": 0.0, "kind": "shallow donor"}]}, "structure": {"origin_choice": 2, "cell": {"a": 4.457, "c": 9.209}, "sites": [["Mg", "4a", 0, 0.75, 0.125], ["Zr", "4b", 0, 0.25, 0.375], ["N", "8e", 0, 0.25, 0.1347]], "relaxed_in": "r²SCAN", "starting_structure": "a calculated one from the Materials Project"}, "ground_state": {"method": "r²SCAN", "program": "our DFT code", "energy_above_hull_meV_per_atom": 0, "magnetic_order": "none"}, "notes_on_the_results": {"notes": ["VASP then ran HSE06 on three of the defect's structures and on the perfect cell, with the atoms held. Those are the states that were stable in r²SCAN or might become so, with any other spin that lay lowest in PBEsol but that neither of the two could hold, and the hybrid hasn't tested any other charge. The valence-band top is the perfect cell's highest level, moved by r²SCAN's step from its k-point to the true top, and the gap of 1.6 eV is HSE06's by our DFT code.", "As the Fermi level rises through the gap, the defect's charge goes from +4 to +3, then +2, then +1, then 0. (+4/+3) is shallow: no deeper state of its electron was found, and a hydrogen-like model with a calculated band mass of 0.29 free-electron masses binds it by roughly 0.025 eV. (+3/+2) is shallow: no deeper state of its electron was found, and a hydrogen-like model with a calculated band mass of 0.29 free-electron masses binds it by roughly 0.014 eV. (+2/+1) is shallow: no supercell had that charge, and a hydrogen-like model with a calculated band mass of 0.29 free-electron masses binds it by under 0.01 eV. (+1/0) is shallow: no supercell had that charge, and a hydrogen-like model with a calculated band mass of 0.29 free-electron masses binds it by under 0.01 eV. No negative state was found to be stable in the gap.", "Counting from the valence-band top, the study from r²SCAN's energies, in the same gap, has (+4/+3) shallow, about 0.025 eV from the conduction-band bottom by a hydrogen-like model; (+3/+2) shallow, about 0.014 eV from the conduction-band bottom by a hydrogen-like model; (+2/+1) shallow, under 0.01 eV from the conduction-band bottom by a hydrogen-like model; (+1/0) shallow, under 0.01 eV from the conduction-band bottom by a hydrogen-like model.", "At a charge of +4, it has 4 N at 2.01 to 2.05 Å and 2 Mg at 2.41 Å, and 2 Mg atoms have moved 0.7 Å away from it.", "Where Zr has a partly filled d or f shell, its levels are less sure, since its structures and spins come from semilocal functionals, and a hybrid too can misplace such a shell. No run was made at a charge of +1 and 0, so a deeper state there isn't ruled out. No run was made at a negative charge, since the search stops where PBEsol shows no level of the defect's own for more electrons, so such a state isn't ruled out.", "The remaining notes are on the crystal's structure and ground state.", "At its size, the gap in r²SCAN is typically 20 to 40% too narrow, by our tests, and can be under half the real one."]}, "run_times": {"this_property": ["Our DFT code, r²SCAN single point (8 atoms, 5×5×5 k-mesh): 2 s on 4 vCPUs (AMD EPYC 9R45).", "Our DFT code, HSE06 single point (8 atoms, 147 k-points): 9.7 min on 16 vCPUs (Intel Xeon).", "Our DFT code, r²SCAN single point with band energies (8 atoms, 245 k-points, bands at 4 k-points): 4 s on 4 vCPUs (Intel Xeon 6975P-C).", "Our DFT code, r²SCAN DFPT Γ-point phonons, permittivity and Born charges with their ground state (8 atoms, 245 k-points, 980-point k-mesh for the density and further k-points of its own for the field's response): 32 s on 16 vCPUs (Intel Xeon).", "pydefect, finite-size charge corrections, 11 runs: 2 to 6 s each on 4 vCPUs, summing to 31 s.", "Its runs, timed or not, include those on the perfect crystal, and the semilocal search for the defect's structures."]}}